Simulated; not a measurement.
{"formula": "TlYbS2", "space_group": "R-3m", "property": "altermagnetism and spin splitting", "method": {"name": "r²SCAN", "program": "dft", "known_error": "Its classing of a given order agreed with a second analysis for all 137 antiferromagnets in our tests, so it is as sure as the calculated order and structure."}, "notes": ["These values belong to the calculated collinear order, which may well not be the real one, and another order would have others.", "The values leave out spin–orbit coupling.", "The remaining notes are on the crystal's structure and ground state.", "r²SCAN binds trivalent Yb too weakly, by about 0.6 eV for each Yb atom beyond its usual error, and divalent YbCl₂ by 0.4, in our tests against measurement. It also puts Yb's filled 4f levels too high, which narrows the gap of a compound of divalent Yb or closes it.", "Beside the open 4f shell of trivalent Ce, Eu or Yb, the gap in r²SCAN usually opens at the 4f levels, and was 4 to 8 times too narrow in our tests on five oxides.", "r²SCAN can choose the wrong magnetic order, or give one to a crystal that really has none."], "values": {"is_altermagnet": false, "largest_spin_moment_within_a_sphere_μB": 0.71}, "structure": {"cell": {"a": 4.004, "c": 21.864}, "sites": [["Tl", "3a", 0, 0, 0], ["Yb", "3b", 0, 0, 0.5], ["S", "6c", 0, 0, 0.2325]], "relaxed_in": "r²SCAN", "starting_structure": "a calculated one from the Materials Project"}, "ground_state": {"method": "r²SCAN", "program": "dft", "energy_above_hull_meV_per_atom": 8, "magnetic_order": "antiferromagnetic"}, "notes_on_the_results": {"notes": ["In the calculated order, spins are opposed in 2/3 of the Yb–Yb pairs at 4.00 Å. The real crystal's pattern can be another.", "It isn't an altermagnet, since a translation takes one spin's atoms to the other's, which makes the two spins' bands the same at every k-point. None of the orders that were searched is one."]}}